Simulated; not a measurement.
{"formula": "SrCuAs", "space_group": "P6_3/mmc", "property": "point defect", "of": {"defect": "interstitial As"}, "method": {"name": "r²SCAN supercell at one k-point, searched from several starting structures in PBEsol, corrected for its size, and set against HSE06's band edges", "program": "VASP 6.6.1, with our DFT code for the band edges and the permittivity, and pydefect 0.10.1 for the correction", "known_error": "This sort of defect wasn't checked systematically, but donors' levels deeper than 0.1 eV were 0.4 eV from measured ones on average, and anion vacancies' 0.6 eV; formation energies were 0.5 eV off for Schottky and Frenkel pairs, nearly all in halides, and a like calculation of neutral oxygen vacancies was 0.8 eV off."}, "notes": ["Charges from −1 to −3 were calculated, in a supercell of 48 atoms whose images lie 11.2 Å apart. There, at one mean-value k-point, away from Γ, VASP relaxed eight defect structures with PBEsol, and then, with r²SCAN, the best at each charge that the defect held. A relaxation stops, often at its first step in the second functional, once it is predicted to gain under 4 meV more in the first or 8 meV in the second, and that gain is counted. One that runs out of steps may have up to 50 meV left. The size correction (after Kumagai and Oba) uses a static permittivity of 16.5 to 19.2 by axis."], "caution": "Some of these results are doubtful; see the notes after them.", "structure": {"cell": {"a": 4.248, "c": 8.566}, "sites": [["Sr", "2a", 0, 0, 0], ["Cu", "2c", "1/3", "2/3", 0.25], ["As", "2d", "1/3", "2/3", 0.75]], "relaxed_in": "r²SCAN", "starting_structure": "a calculated one from the Materials Project"}, "values": {"host_band_gap_eV": 0.54, "stable_charges": [0, -1], "further_charges_may_be_stable": true, "transition_levels": [{"charges": "0/-1", "above_valence_band_eV": 0.01, "below_conduction_band_eV": 0.53, "kind": "shallow acceptor"}], "formation_energy_with_fermi_level_at_valence_band_top_eV": {"0": 1.79, "-1": 1.79, "-2": 2.54, "-3": 3.41}, "formation_energy_with_fermi_level_in_mid_gap_eV": 1.53, "growth_for_these_energies": {"favours_the_defect": "most", "chemical_potentials_from_elements_at_0_K_eV": {"As": -0.1}, "in_equilibrium_with": ["solid SrAs₃ from the Materials Project", "solid SrCu₂As₂ (structure by analogy)"]}, "opposite_growth": {"chemical_potentials_from_elements_at_0_K_eV": {"As": -1.76}, "in_equilibrium_with": ["elemental Cu", "solid Sr₃As₂ (structure by analogy)"], "adds_to_formation_energy_eV": 1.66}}, "ground_state": {"method": "r²SCAN", "program": "our DFT code", "energy_above_hull_meV_per_atom": 0, "magnetic_order": "none"}, "notes_on_the_results": {"notes": ["Aligned by the mean electrostatic potential, HSE06's valence-band top lies 0.31 eV below r²SCAN's, and its conduction-band bottom 0.13 eV above r²SCAN's, whose gap is 0.10 eV with the supercell's settings. Unless it is said below, a deep level stays put while those edges move, so its depth changes by that edge's shift.", "The level (0/−1) is shallow: no supercell had that charge, and a hydrogen-like model with a calculated band mass of 0.22 free-electron masses binds it by under 0.01 eV.", "At a charge of −1, it has 1 As at 2.42 Å, 4 Cu at 2.53 to 2.90 Å and 3 Sr at 2.84 to 2.87 Å, and one As atom has moved 1.2 Å away from it.", "From its element at 0 K, whatever else that would form, it costs 0.10 eV less.", "No run was made at a charge of 0, so a deeper state there isn't ruled out. No run was made at a positive charge, since the search stops where PBEsol shows no level of the defect's own for more holes, so such a state isn't ruled out.", "At a charge of −2 and −3, where it isn't stable, the last carriers may be the band's own, which only so small a cell holds near the defect. Only its likeliest places were calculated, so a lower one may have been missed. With so narrow a gap in r²SCAN the bands are far from parabolic, so the band mass is rough, and so is a shallow level's depth. Only the nearest neighbours are listed, so longer bonds may be left out.", "The remaining notes are on the crystal's structure and ground state.", "In r²SCAN, a gap as narrow as this crystal's is often half the real one, or less."]}, "run_times": {"this_property": ["Our DFT code, r²SCAN single point (6 atoms, 81 k-points): 6 s on 4 vCPUs (AMD EPYC).", "Our DFT code, HSE06 single point with band energies, 2 runs (6 atoms, 196 k-points): 44 s (bands at 3 k-points) and 57 s (bands at 1 k-point) on 16 vCPUs (AMD EPYC).", "Our DFT code, r²SCAN single point with band energies (6 atoms, 196 k-points, bands at 4 k-points): 8 s on 4 vCPUs (AMD EPYC).", "Our DFT code, r²SCAN DFPT Γ-point phonons, permittivity and Born charges with their ground state (6 atoms, 405 k-points, further k-points of its own for the field's response): 66 s on 16 vCPUs (AMD EPYC).", "pydefect, finite-size charge corrections, 11 runs: 2 to 3 s each on 4 vCPUs, summing to 24 s.", "Its runs, timed or not, include those on the perfect crystal, and any on an element, but not those behind its hull of competing phases."]}}